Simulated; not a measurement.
{"formula": "Li4Mn3O7", "space_group": "P-1", "property": "electric field gradients and quadrupole couplings", "method": {"name": "r²SCAN+U (U = 1.7 eV on Mn)", "program": "dft", "known_error": "In our tests on 74 crystals, none a known magnet or with a U, 83 quadrupole couplings lay typically 10% from the measured ones, but small ones can be far off, and in four salts with nearly degenerate d orbitals Fe's Mössbauer splittings were mostly 1.6 to 3 times too large."}, "notes": ["The gradients are for atoms at rest. Vzz is the tensor's principal value of largest size. A coupling is the size of eQVzz/h, for the isotope's tabulated quadrupole moment Q (Stone, IAEA, INDC(NDS)-0833, 2021). A site's number counts its element's sites in the structure's order.", "The gradients are those of the magnetic state, whose order, uneven filling of the orbitals or slight distortion can give a site a gradient or an asymmetry that the structure's symmetry forbids. Where it makes a site's atoms differ, the largest is given. An NQR line leaves out the hyperfine field of that order, which would split it.", "The remaining notes are on the crystal's structure and ground state.", "In our tests on oxides, the gap in r²SCAN with a U missed measured ones by 0.5 eV on average, and was about as often too wide as too narrow.", "r²SCAN+U can choose the wrong magnetic order, or give one to a crystal that really has none."], "caution": "Some of these results are doubtful; see the notes after them.", "structure": {"cell": {"a": 5.01, "b": 5.276, "c": 9.926, "alpha": 102.6, "beta": 101.4, "gamma": 95.51}, "sites": [["Li", "1a", 0, 0, 0], ["Li", "1b", 0, 0, 0.5], ["Li", "2i", 0.1368, 0.5715, 0.1436], ["Li", "2i", 0.2976, 0.1671, 0.2866], ["Li", "2i", 0.4039, 0.7058, 0.4334], ["Mn", "2i", 0.1432, 0.5697, 0.642], ["Mn", "2i", 0.285, 0.1409, 0.782], ["Mn", "2i", 0.4269, 0.7136, 0.9285], ["O", "2i", 0.027, 0.7459, 0.3218], ["O", "2i", 0.0827, 0.7671, 0.8168], ["O", "2i", 0.1968, 0.3795, 0.4663], ["O", "2i", 0.2312, 0.3388, 0.9625], ["O", "2i", 0.3302, 0.8937, 0.6186], ["O", "2i", 0.3691, 0.911, 0.1049], ["O", "2i", 0.4848, 0.5151, 0.7496]], "relaxed_in": "r²SCAN+U (U = 1.7 eV on Mn)", "starting_structure": "a calculated one from the Alexandria database"}, "values": {"sites": {"Li1": {"Vzz_1e21_V_per_m2": 0.057, "asymmetry": 0.69, "isotope": "7Li", "quadrupole_coupling_size_MHz": 0.055, "highest_NQR_line_MHz": 0.03}, "Li2": {"Vzz_1e21_V_per_m2": 0.189, "asymmetry": 0.36, "isotope": "7Li", "quadrupole_coupling_size_MHz": 0.183, "highest_NQR_line_MHz": 0.093}, "Li3": {"Vzz_1e21_V_per_m2": -0.084, "asymmetry": 0.6, "isotope": "7Li", "quadrupole_coupling_size_MHz": 0.081, "highest_NQR_line_MHz": 0.043}, "Li4": {"Vzz_1e21_V_per_m2": -0.11, "asymmetry": 0.83, "isotope": "7Li", "quadrupole_coupling_size_MHz": 0.107, "highest_NQR_line_MHz": 0.059}, "Li5": {"Vzz_1e21_V_per_m2": 0.084, "asymmetry": 0.48, "isotope": "7Li", "quadrupole_coupling_size_MHz": 0.081, "highest_NQR_line_MHz": 0.042}, "Mn1": {"Vzz_1e21_V_per_m2": -0.67, "asymmetry": 0.13, "Vzz_axis": "at 39° to its shortest bond (to O)", "isotope": "55Mn", "quadrupole_coupling_size_MHz": 5.32, "highest_NQR_line_MHz": 1.59}, "Mn2": {"Vzz_1e21_V_per_m2": 0.9, "asymmetry": 0.73, "Vzz_axis": "at 51° to its shortest bond (to O)", "isotope": "55Mn", "quadrupole_coupling_size_MHz": 7.17, "highest_NQR_line_MHz": 1.98}, "Mn3": {"Vzz_1e21_V_per_m2": 2.02, "asymmetry": 0.55, "Vzz_axis": "at 49° to its shortest bond (to O)", "isotope": "55Mn", "quadrupole_coupling_size_MHz": 16.2, "highest_NQR_line_MHz": 4.6}, "O1": {"Vzz_1e21_V_per_m2": -7.58, "asymmetry": 0.77, "isotope": "17O", "quadrupole_coupling_size_MHz": 4.69, "highest_NQR_line_MHz": 1.29}, "O2": {"Vzz_1e21_V_per_m2": -4.33, "asymmetry": 0.61, "isotope": "17O", "quadrupole_coupling_size_MHz": 2.68, "highest_NQR_line_MHz": 0.756}, "O3": {"Vzz_1e21_V_per_m2": -7.5, "asymmetry": 0.29, "isotope": "17O", "quadrupole_coupling_size_MHz": 4.65, "highest_NQR_line_MHz": 1.37}, "O4": {"Vzz_1e21_V_per_m2": -2.7, "asymmetry": 0.74, "isotope": "17O", "quadrupole_coupling_size_MHz": 1.67, "highest_NQR_line_MHz": 0.462}, "O5": {"Vzz_1e21_V_per_m2": -7.35, "asymmetry": 0.77, "isotope": "17O", "quadrupole_coupling_size_MHz": 4.55, "highest_NQR_line_MHz": 1.25}, "O6": {"Vzz_1e21_V_per_m2": -2.65, "asymmetry": 0.79, "isotope": "17O", "quadrupole_coupling_size_MHz": 1.64, "highest_NQR_line_MHz": 0.45}, "O7": {"Vzz_1e21_V_per_m2": -4.45, "asymmetry": 0.58, "isotope": "17O", "quadrupole_coupling_size_MHz": 2.75, "highest_NQR_line_MHz": 0.781}}}, "ground_state": {"method": "r²SCAN+U", "program": "dft", "energy_above_hull_meV_per_atom": 30, "magnetic_order": "ferrimagnetic", "kind_of_order_is_decided_in_this_method": false}, "notes_on_the_results": {"notes": ["By Löwdin's projections, Mn1's d orbitals hold 5.00 electrons, and dxy + dx²−y² − (dxz + dyz)/2 − dz² is +0.02, with z along the axis of Vzz; Mn2's d orbitals hold 5.08 electrons, and dxy + dx²−y² − (dxz + dyz)/2 − dz² is +0.07, with z along the axis of Vzz; Mn3's d orbitals hold 5.09 electrons, and dxy + dx²−y² − (dxz + dyz)/2 − dz² is +0.21, with z along the axis of Vzz. These counts move charge from anions to cations, so they compare only between sites with like neighbours, and to about 0.03 electron. A positive imbalance makes Vzz more positive, but uneven p orbitals, which aren't counted, often outweigh it.", "Where the asymmetry is near 1, Vzz's sign and axis say little.", "The remaining notes are on the crystal's structure and ground state.", "The magnetic order is undecided, since the lowest states are too close to rank with confidence.", "The gap depends on the order: in r²SCAN+U and on the same k-points, another state, with opposed spins and no net moment, has a gap that is 0.19 eV wider.", "The electrons with a U may settle in several states, and this is the lowest that a search found in this cell."]}, "run_times": {"this_property": ["r²SCAN+U single point with electric field gradients (28 atoms, 168 k-points, spin-polarised): 83 s on 16 vCPUs (Intel Xeon).", "r²SCAN+U single point (28 atoms, 168 k-points, spin-polarised): 1.7 min on 16 vCPUs (Intel Xeon).", "Together these used 50 vCPU-minutes."]}}